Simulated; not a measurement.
{"formula": "Sc3RuIr2Ge3", "space_group": "Amm2", "property": "Mössbauer parameters", "of": {"nucleus": "99Ru"}, "method": {"name": "r²SCAN", "program": "dft", "known_error": "In our tests its isomer shifts missed 11 measured ones by 0.06 mm/s on average, of a range of 1.9."}, "notes": ["The parameters are for atoms at rest. Velocities are for the γ ray of 89.4 keV. The coupling is eQVzz, for the excited level's tabulated quadrupole moment Q of +231 mb (Stone, IAEA, INDC(NDS)-0833, 2021).", "The isomer shift is against Ru metal, from the density at the nucleus by a straight line that is fitted to the measured shifts of 11 sites. Four of those are complex ions, which we calculated in salts of our own choice. We haven't compared this nucleus's calculated couplings with measured ones.", "Spin–orbit coupling is left out, which can move the gradients at and beside Ir. In our tests it moved some heavy elements' by next to nothing, and Bi's in Bi₂Se₃ by over half."], "structure": {"cell": {"a": 3.759, "b": 11.605, "c": 6.74}, "sites": [["Sc", "2a", 0, 0, 0], ["Sc", "4d", 0, 0.2072, 0.3797], ["Ru", "2b", 0.5, 0, 0.3436], ["Ir", "4e", 0.5, 0.1236, 0.712], ["Ge", "2a", 0, 0, 0.5843], ["Ge", "4e", 0.5, 0.1659, 0.0891]], "relaxed_in": "r²SCAN", "starting_structure": "a calculated one from the Open Quantum Materials Database"}, "values": {"sites": {"Ru": {"isomer_shift_mm_per_s": -0.39, "quadrupole_coupling_mm_per_s": 0.58, "Vzz_1e21_V_per_m2": 7.49, "asymmetry": 0.27, "Vzz_axis": "along a"}}}, "ground_state": {"method": "r²SCAN", "program": "dft", "energy_above_hull_meV_per_atom": 6, "magnetic_order": "none"}, "notes_on_the_results": {"notes": ["By Löwdin's projections, Ru's d orbitals hold 7.49 electrons, and dxy + dx²−y² − (dxz + dyz)/2 − dz² is −0.11, with z along the axis of Vzz. These counts move charge from anions to cations, so they compare only between sites with like neighbours, and to about 0.03 electron. A positive imbalance makes Vzz more positive, but uneven p orbitals, which aren't counted, often outweigh it."]}, "run_times": {"this_property": ["r²SCAN single point with electric field gradients, 2 runs (9 atoms): 20 s (1,296 k-points) and 46 s (2,688 k-points) on 16 vCPUs (AMD EPYC).", "r²SCAN single point (9 atoms, 600 k-points): 53 s on 4 vCPUs (AMD EPYC).", "Together these used 21 vCPU-minutes."]}}